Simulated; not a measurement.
{"formula": "GaAs", "crystal": "GaAs", "space_group": "F-43m", "property": "how much a point defect lowers the lattice thermal conductivity", "of": {"defect": "Ru on Ga's site", "site": "4a (0, 0, 0)", "charge": 1, "unpaired_electrons": 0, "guest's_distance_from_that_site_in_r²SCAN_Å": 0.0, "masses_amu": {"Ru": 101.1, "Ga": 69.7}, "1e20_per_cm3_as_percent_of_the_atoms": 0.23}, "series": ["Defects on Ga's site in GaAs, at a charge of +1, as scatterers of heat", "Ru on Ga's site in GaAs, at each charge, as a scatterer of heat", "Ru on Ga's site in different crystals, at a charge of +1, as a scatterer of heat"], "method": {"programs": "VASP 6.6.1 for the forces, phono3py 4.13 for three-phonon scattering and the Boltzmann equation, FourPhonon 1.3 for four-phonon scattering, and our own scripts for the sum over the three lowest branches, isotope scattering (by Tamura's formula), relaxations, force constants and T-matrix", "steps": ["The defect's spin and starting structure were taken from a separate search of ours in VASP, among several structures. By that search's energies in r²SCAN, set against HSE06's band edges, this is its stable charge for Fermi levels from 0 to 0.65 eV above the valence-band top, in a gap of 1.36 eV.", "It was relaxed in r²SCAN in supercells of 64 and 216 sites, and from r²SCAN's structure in HSE06 and in PBEsol in 64, each at that method's own lattice constants, in a uniform background charge. Since one k-point can distort a defect in the small supercell, r²SCAN relaxed it there with 4 symmetric ones, and the force that one alone then leaves was taken out of the other two methods' relaxations. Its distances and stretching constants are given for the large supercell in r²SCAN, and for the small one in the other two.", "In each of those, force constants were calculated for the guest and its first neighbours, and for any far-moved or spin-bearing atoms and their neighbours, by moves of ±0.02 Å, with symmetry used for equivalent atoms. In r²SCAN's small supercell that was done for the nearest 17 atoms, out to about the second neighbours, and every method takes the outer ones' part from there. HSE06 and PBEsol take the change from the small supercell to the large one from r²SCAN. Further out, to about 11 Å, the change in the force constants comes from the defect's strain and the pure crystal's third-order constants.", "Each phonon's rate of scattering is the T-matrix's, which holds to all orders for one defect in an endless crystal (after Mingo and others, 2010). It's averaged over the defect's orientations, multiplied by the concentration, and added to the phonon's other rates. A rate that is given for a frequency is a weighted mean over the phonons within about 12% of it, each scaled to it as the fourth power (or within about 20% and as the square, for the pure crystal's). So near a sharp resonance it can be far from the rate at that very frequency. Mass and bonds interfere, so their separate parts don't add up to the whole. A resonance here is a frequency at which one scattering channel's phase shift rises through an odd multiple of π/2, where that channel scatters as strongly as it can. It may be sharp or very broad, and is counted only if the shift goes on by at least 0.1π before it falls back. The shifts are found with the crystal's spectrum smoothed over about 0.2% of its highest frequency, so a resonance that needs a sharper feature of that spectrum, such as a flat band's edge, isn't counted. In 200 tests on coarser grids of frequencies and wavevectors, 96% gave the same result within 3%. In the others the lowest resonance moved by up to 60%, or was found on only one grid.", "The pure crystal was relaxed in each method, at 0 K and with no thermal expansion. HSE06's was relaxed in r²SCAN with the hybrid's change in the forces and stress added, as found in a supercell of 64 atoms.", "Its harmonic force constants come from moving each atom by ±0.02 Å, in r²SCAN in a supercell of 216 atoms. HSE06's and PBEsol's are those, plus the method's own difference from r²SCAN in 64 atoms. Each supercell has one k-point, away from Γ, and a cutoff of 420 eV. The host's Ga has its d shell in the PAW core. The dipoles' long-range part has VASP's Born charges in PBEsol, and the electronic permittivity in r²SCAN from our DFT code. It's multiplied by 1.01 in HSE06 and 0.88 in PBEsol, as fitted to their distant force constants.", "Its third- and fourth-order constants were fitted to the forces in small, randomly shaken supercells, in r²SCAN and in PBEsol. HSE06 has no fit of its own. It takes r²SCAN's, with the third order multiplied by 1.03, the ratio of the two methods' cubic forces in one shaken supercell.", "The conductivity is the lattice's alone, with three-phonon, four-phonon and natural isotope scattering, and is a mean over directions unless one is named. Relaxation times were summed over a mesh of 29,791 wavevectors, except in the three lowest branches, which our own script summed over 6,000 distinct ones that crowd towards Γ. There the three- and four-phonon rates are interpolated, with the three-phonon ones near Γ calculated on meshes two and four times as fine. For longer waves than were calculated, both are taken to fall as the square of the frequency. What the full solution of the Boltzmann equation adds to the relaxation times' result was taken from a mesh of 9,261 wavevectors, and the tunnelling between branches was added."], "known_error": "This method missed our pass mark against measurements at 300 K. For 11 impurities that give few free carriers, r²SCAN's added thermal resistivity is typically off by a factor of 1.6, either way, where the mark was 1.5. The worst three are off by 2.5 to 3, and the conductivity itself typically by 22%. Of 21 pairs of their samples that differ clearly, 15 are in the right order. A twelfth impurity gave no result. It's much worse for dopants that give free carriers. For five in Si, 3C-SiC and GaN, the measured added resistivity is typically four times r²SCAN's, and can be far more, probably because the carriers' own scattering is left out. So these values aren't those of a crystal with that many free carriers. The change in the force constants is cut off beyond the nearest atoms, in every method alike. Against r²SCAN's own forces for a frozen sound wave, on ten dopants, that put the bonds' part of the scattering off by about 10% in the middle of the acoustic band, and by a typical factor of 1.5 (2.7 at worst) at the lowest frequencies tested, either way. Against published calculations of 12 defects, r²SCAN's added resistivity is within 40% for nine. For three shallow dopants it's about two to four times smaller than theirs, which we haven't explained."}, "results": {"r²SCAN": {"mean_conductivity_at_300_K_without_free_carriers_W_per_m_K": {"pure": 43.2, "1e17 per cm³": 43.2, "1e18 per cm³": 43.1, "1e19 per cm³": 42.2, "1e20 per cm³": 36.5, "1e21 per cm³": 21.3}, "defects_per_cm3_that_lower_it_by": {"a tenth": 5.7e+19, "half": 9.5e+20}, "with_1e20_defects_per_cm3": {"fall_at_300_K_percent": 15, "added_thermal_resistivity_at_300_K_m_K_per_kW": 4.2, "conductivity_at_300_K_with_part_of_the_scattering_W_per_m_K": {"the change of mass alone": 39.5, "the change of the bonds alone": 36.8}, "other_conductivities_W_per_m_K": {"at 200 K": {"pure": 70.5, "with_defects": 55.5}, "at 400 K": {"pure": 30.7, "with_defects": 27.1}, "at 600 K": {"pure": 19.0, "with_defects": 17.6}, "with boundaries that limit free paths to 20 nm, at 300 K": {"pure": 7.19, "with_defects": 6.35}, "with boundaries that limit free paths to 100 nm, at 300 K": {"pure": 16.6, "with_defects": 13.9}, "with boundaries that limit free paths to 1000 nm, at 300 K": {"pure": 31.2, "with_defects": 25.7}}, "below_which_half_of_the_heat_is_carried_by_relaxation_times_at_300_K": {"frequency_THz": {"pure": 1.8}, "free_path_nm": {"pure": 190}}, "mean_scattering_rates_of_phonons_at_300_K_per_ns": {"0.5 THz": {"by_the_defects": 0.008, "by_their_mass_alone": 0.0023, "by_their_bonds_alone": 0.0063, "in_the_pure_crystal": 2.2}, "1 THz": {"by_the_defects": 0.12, "by_their_mass_alone": 0.049, "by_their_bonds_alone": 0.11, "in_the_pure_crystal": 4.8}, "1.5 THz": {"by_the_defects": 0.85, "by_their_mass_alone": 0.47, "by_their_bonds_alone": 1.0, "in_the_pure_crystal": 9.0}, "2 THz": {"by_the_defects": 5.6, "by_their_mass_alone": 4.8, "by_their_bonds_alone": 7.0, "in_the_pure_crystal": 30}, "3 THz": {"by_the_defects": 18, "by_their_mass_alone": 5.5, "by_their_bonds_alone": 17, "in_the_pure_crystal": 49}, "4 THz": {"by_the_defects": 9.1, "by_their_mass_alone": 1.1, "by_their_bonds_alone": 4.0, "in_the_pure_crystal": 85}}}, "lowest_resonance": "none up to 4.7 THz, below which over 90% of the pure crystal's heat is carried", "the_guest's_neighbours": [{"to": "4 As", "distance_Å": 2.37, "stretching_constant_eV_per_Å2": 9.3}], "Ga's_neighbours_in_the_pure_crystal": [{"to": "4 As", "distance_Å": 2.46, "stretching_constant_eV_per_Å2": 5.9}], "principal_stiffnesses_against_moving_that_atom_alone_eV_per_Å2": {"Ru": [16.9, 16.9, 16.9], "Ga in the pure crystal": [9.6, 9.6, 9.6]}}, "HSE06": {"mean_conductivity_at_300_K_without_free_carriers_W_per_m_K": {"pure": 46.9, "1e17 per cm³": 46.9, "1e18 per cm³": 46.8, "1e19 per cm³": 45.9, "1e20 per cm³": 39.7, "1e21 per cm³": 23.2}, "defects_per_cm3_that_lower_it_by": {"a tenth": 5.6e+19, "half": 9.6e+20}, "with_1e20_defects_per_cm3": {"fall_at_300_K_percent": 15, "added_thermal_resistivity_at_300_K_m_K_per_kW": 3.9, "conductivity_at_300_K_with_part_of_the_scattering_W_per_m_K": {"the change of mass alone": 42.8, "the change of the bonds alone": 40.2}, "other_conductivities_W_per_m_K": {"at 200 K": {"pure": 76.5, "with_defects": 60.2}, "at 400 K": {"pure": 33.4, "with_defects": 29.5}, "at 600 K": {"pure": 20.8, "with_defects": 19.2}, "with boundaries that limit free paths to 20 nm, at 300 K": {"pure": 7.42, "with_defects": 6.54}, "with boundaries that limit free paths to 100 nm, at 300 K": {"pure": 17.3, "with_defects": 14.5}, "with boundaries that limit free paths to 1000 nm, at 300 K": {"pure": 33.3, "with_defects": 27.4}}, "below_which_half_of_the_heat_is_carried_by_relaxation_times_at_300_K": {"frequency_THz": {"pure": 1.8}, "free_path_nm": {"pure": 220}}, "mean_scattering_rates_of_phonons_at_300_K_per_ns": {"0.5 THz": {"by_the_defects": 0.0064, "by_their_mass_alone": 0.0022, "by_their_bonds_alone": 0.0047, "in_the_pure_crystal": 1.9}, "1 THz": {"by_the_defects": 0.094, "by_their_mass_alone": 0.046, "by_their_bonds_alone": 0.086, "in_the_pure_crystal": 4.4}, "1.5 THz": {"by_the_defects": 0.7, "by_their_mass_alone": 0.42, "by_their_bonds_alone": 0.82, "in_the_pure_crystal": 7.9}, "2 THz": {"by_the_defects": 5.4, "by_their_mass_alone": 4.4, "by_their_bonds_alone": 6.1, "in_the_pure_crystal": 27}, "3 THz": {"by_the_defects": 17, "by_their_mass_alone": 5.6, "by_their_bonds_alone": 14, "in_the_pure_crystal": 50}, "4 THz": {"by_the_defects": 7.6, "by_their_mass_alone": 0.99, "by_their_bonds_alone": 3.2, "in_the_pure_crystal": 70}}}, "lowest_resonance": "none up to 4.8 THz, below which over 90% of the pure crystal's heat is carried", "the_guest's_neighbours": [{"to": "4 As", "distance_Å": 2.37, "stretching_constant_eV_per_Å2": 9.3}], "Ga's_neighbours_in_the_pure_crystal": [{"to": "4 As", "distance_Å": 2.45, "stretching_constant_eV_per_Å2": 6.1}], "principal_stiffnesses_against_moving_that_atom_alone_eV_per_Å2": {"Ru": [17.0, 17.0, 17.0], "Ga in the pure crystal": [10.0, 10.0, 10.0]}}, "PBEsol": {"mean_conductivity_at_300_K_without_free_carriers_W_per_m_K": {"pure": 36.9, "1e17 per cm³": 36.9, "1e18 per cm³": 36.8, "1e19 per cm³": 36.1, "1e20 per cm³": 30.9, "1e21 per cm³": 17.8}, "defects_per_cm3_that_lower_it_by": {"a tenth": 5.2e+19, "half": 8.8e+20}, "with_1e20_defects_per_cm3": {"fall_at_300_K_percent": 16, "added_thermal_resistivity_at_300_K_m_K_per_kW": 5.3, "conductivity_at_300_K_with_part_of_the_scattering_W_per_m_K": {"the change of mass alone": 34.1, "the change of the bonds alone": 31.0}, "other_conductivities_W_per_m_K": {"at 200 K": {"pure": 61.0, "with_defects": 46.9}, "at 400 K": {"pure": 26.2, "with_defects": 22.9}, "at 600 K": {"pure": 16.1, "with_defects": 14.8}, "with boundaries that limit free paths to 20 nm, at 300 K": {"pure": 6.14, "with_defects": 5.38}, "with boundaries that limit free paths to 100 nm, at 300 K": {"pure": 13.6, "with_defects": 11.3}, "with boundaries that limit free paths to 1000 nm, at 300 K": {"pure": 25.8, "with_defects": 21.0}}, "below_which_half_of_the_heat_is_carried_by_relaxation_times_at_300_K": {"frequency_THz": {"pure": 1.6}, "free_path_nm": {"pure": 250}}, "mean_scattering_rates_of_phonons_at_300_K_per_ns": {"0.5 THz": {"by_the_defects": 0.014, "by_their_mass_alone": 0.0029, "by_their_bonds_alone": 0.013, "in_the_pure_crystal": 1.9}, "1 THz": {"by_the_defects": 0.24, "by_their_mass_alone": 0.066, "by_their_bonds_alone": 0.25, "in_the_pure_crystal": 5.0}, "1.5 THz": {"by_the_defects": 2.5, "by_their_mass_alone": 0.86, "by_their_bonds_alone": 2.9, "in_the_pure_crystal": 11}, "2 THz": {"by_the_defects": 13, "by_their_mass_alone": 6.9, "by_their_bonds_alone": 15, "in_the_pure_crystal": 44}, "3 THz": {"by_the_defects": 32, "by_their_mass_alone": 5.3, "by_their_bonds_alone": 28, "in_the_pure_crystal": 70}, "4 THz": {"by_the_defects": 13, "by_their_mass_alone": 1.4, "by_their_bonds_alone": 6.2, "in_the_pure_crystal": 130}}}, "lowest_resonance": "none up to 4.3 THz, below which over 90% of the pure crystal's heat is carried", "the_guest's_neighbours": [{"to": "4 As", "distance_Å": 2.36, "stretching_constant_eV_per_Å2": 9.5}], "Ga's_neighbours_in_the_pure_crystal": [{"to": "4 As", "distance_Å": 2.46, "stretching_constant_eV_per_Å2": 5.9}], "principal_stiffnesses_against_moving_that_atom_alone_eV_per_Å2": {"Ru": [17.1, 17.1, 17.1], "Ga in the pure crystal": [9.3, 9.3, 9.3]}}}, "agreement": "At 300 K, 1e20 of these defects per cm³ lower the mean conductivity by 15% in r²SCAN, 15% in HSE06 and 16% in PBEsol. So the methods roughly agree on the added resistivity, whose largest value is 1.37 times the smallest. Beside that of the Ga that it replaces, the guest's mean stiffness is 76% higher in r²SCAN, 70% higher in HSE06 and 83% higher in PBEsol. In every method the change of the bonds alone scatters more than that of mass. None of them has a resonance in the range that was searched.", "structure": {"host": {"cell_in_Å": {"r²SCAN": {"a": 5.672}, "HSE06": {"a": 5.667}, "PBEsol": {"a": 5.683}}, "sites_in_r²SCAN": [["Ga", "4a", 0.0, 0.0, 0.0], ["As", "4c", 0.25, 0.25, 0.25]], "starting_structure": "a measured one from the Crystallography Open Database"}, "the_guest's_place_in_r²SCAN_as_fractions_of_the_cell": [0.0, 0.0, 0.0], "nearby_atoms_in_r²SCAN_in_Å_from_the_guest_with_x_along_a_and_y_in_the_plane_of_a_and_b": [["Ru", 0.0, 0.0, 0.0], ["As", 1.37, 1.37, 1.37], ["As", -1.37, -1.37, 1.37], ["As", -1.37, 1.37, -1.37], ["As", 1.37, -1.37, -1.37], ["Ga", 2.84, 2.84, -0.03], ["Ga", -2.84, -2.84, -0.03], ["Ga", -2.84, -0.03, -2.84], ["Ga", 0.03, 2.84, -2.84], ["Ga", 2.84, -0.03, 2.84], ["Ga", 0.03, -2.84, 2.84], ["Ga", 2.84, -2.84, 0.03], ["Ga", -0.03, -2.84, -2.84], ["Ga", 2.84, 0.03, -2.84], ["Ga", -2.84, 2.84, 0.03], ["Ga", -2.84, 0.03, 2.84], ["Ga", -0.03, 2.84, 2.84]]}, "notes": {"on all the methods": ["These values are for this defect alone, spread at random, with no clusters or precipitates. The higher concentrations may be far more than the crystal can dissolve.", "A charged defect comes with free carriers or with other defects that balance its charge, and their own scattering is left out, as is any heat that carriers conduct. For a shallow dopant, the free carriers can scatter more than the dopant does.", "The charge's pull on the ions is included only within the supercell. In 16 tests in r²SCAN, carrying it on to 11 Å by Coulomb's law typically raised the added resistivity by about 10% (from −4 to +21%), so it's probably a little low here, unless other charges screen that pull. The rates at the lowest frequencies typically rose by half, and at most nearly threefold, while some others fell. In 56 more tests it moved the lowest resonance by over 10% in about a tenth, and at most by a factor of two.", "Spin–orbit coupling is left out.", "In r²SCAN, the added resistivity at 1e20 per cm³ changes by 0.86% without the finest mesh of wavevectors, by relaxation times, and by 7.3% if the second neighbours' own force constants come from the strain alone.", "In the small supercell, one k-point leaves a force of up to 0.13 eV/Å in r²SCAN on the structure that was relaxed with several. So the defect feels its periodic images strongly there, and the other methods' differences from r²SCAN are less sure.", "The pure crystal's own force constants and scattering rates were calculated once beforehand, in 113 core-hours, which the runs below leave out.", "VASP prints its BRMIX warning once in a charged cell's first, rough run, since that starts from neutral atoms' density. That one is harmless."], "on r²SCAN": ["Left free, it lost some of the symmetry of r²SCAN's structure in the small supercell, but gained only 2 meV by that. The single k-point lacks that symmetry too and is the likely cause, so it was relaxed again with the symmetry held, and that is the structure used."]}, "run_times": ["r²SCAN relaxation in VASP, 3 runs (64 to 216 atoms): 304 to 1,345 s each on 32 vCPUs (AMD EPYC, Intel Xeon).", "r²SCAN relaxation in VASP (64 atoms): 104 s on 16 vCPUs (Intel Xeon).", "r²SCAN force constants in VASP (64 atoms): 648 s on 16 vCPUs (AMD EPYC).", "the change in the force constants, and the supercell's stability, 4 runs: 1 to 3 s each on 4 vCPUs (AMD EPYC, Intel Xeon).", "r²SCAN force constants in VASP, 2 runs (216 atoms): 1,098 to 1,723 s each on 32 vCPUs (AMD EPYC, Intel Xeon).", "the change in the force constants, matched between the supercells, 3 runs: 1 to 2 s each on 4 vCPUs (Intel Xeon).", "the T-matrix, and the Boltzmann equation in phono3py, 3 runs: 303 to 350 s each on 16 vCPUs (AMD EPYC, Intel Xeon).", "the scattering's phase shifts, for any resonances, 3 runs: 82 to 104 s each on 16 vCPUs (AMD EPYC, Intel Xeon).", "HSE06 relaxation in VASP (64 atoms): 266 s on 16 vCPUs (AMD EPYC).", "HSE06 force constants in VASP (64 atoms): 1,009 s on 16 vCPUs (AMD EPYC).", "PBEsol relaxation in VASP (64 atoms): 63 s on 16 vCPUs (AMD EPYC).", "PBEsol force constants in VASP (64 atoms): 150 s on 16 vCPUs (AMD EPYC)."]}